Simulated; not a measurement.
{"formula": "YScCu4", "space_group": "Immm", "property": "orbital make-up of the electronic states", "method": {"name": "r²SCAN, with Löwdin's projections of the states", "program": "our DFT code", "known_error": "In our tests on 61 crystals, our DFT code and VASP agreed within 0.05 eV on a centre and 1 point on a share nine times in ten, but another choice of orbitals often changes a share by 10 to 60% of itself, and typically moves a centre by 0.1 eV, or by 0.3 for an early metal's d and 0.7 for a metal's p."}, "notes": ["Our DFT code projects the states on free atoms' orbitals, made orthogonal by Löwdin's method, and our own script averages over energy, so counts and shares are approximate.", "A shell's centre is the mean energy of the middle 80% of its filled states, over all its element's atoms, and its marks are the means around their 10% and 90% points. Its count includes its share of the bonds, so a formally empty shell has one too.", "Energies are from the Fermi level, and states are counted down to −12 eV, or −17 for Y 4d and Sc 3d. A shell may have gaps between its marks, so its centre is a mean and needn't be a level. Weight in a distant band can pull a mark far out, and the centre too.", "Densities of states are of both spins, and are converged to about 5%, except beside narrow peaks and in dips. Those at the Fermi level are averaged over about 0.1 eV, so beside a steep edge they take in its tail.", "The rest of the states lies in shells that aren't named, such as most elements' outer s, or in no orbital, as between the atoms. Most metals' empty p shells aren't projected on, so their neighbours' counts and shares take in part of that weight.", "The d shells of Y and Sc are wide enough to take in part of the neighbours' states, so their weight in the filled states and at the Fermi level can be too high."], "values": {"filled_shells": {"Y 4d": {"electrons_per_atom": 2.3, "centre_eV": -2.47, "lower_mark_eV": -4.9, "upper_mark_eV": -0.3}, "Sc 3d": {"electrons_per_atom": 1.8, "centre_eV": -2.01, "lower_mark_eV": -4.5, "upper_mark_eV": -0.2}, "Cu 3d": {"electrons_per_atom": 9.7, "centre_eV": -3.26, "lower_mark_eV": -4.1, "upper_mark_eV": -2.4}}, "states_at_the_fermi_level_per_eV_per_atom": 0.57, "mean_states_per_eV_per_atom_in_ranges_from_the_fermi_level": {"−1.5 to 0 eV": 0.45, "−0.3 to 0 eV": 0.62, "0 to 0.3 eV": 0.64, "0 to 1.5 eV": 0.76}, "shares_at_the_fermi_level_percent": {"Sc 3d": 30, "Y 4d": 24, "Cu 3d": 9, "the rest": 37}, "states_at_the_fermi_level_per_eV_per_atom_of_its_element": {"Y 4d": 0.83, "Sc 3d": 1.0, "Cu 3d": 0.074}}, "structure": {"cell": {"a": 4.108, "b": 6.729, "c": 7.322}, "sites": [["Y", "2a", 0, 0, 0], ["Sc", "2d", 0.5, 0, 0.5], ["Cu", "8l", 0, 0.2337, 0.335]], "relaxed_in": "r²SCAN", "starting_structure": "a calculated one from the Alexandria database"}, "ground_state": {"method": "r²SCAN", "program": "our DFT code", "energy_above_hull_meV_per_atom": 49, "magnetic_order": "none"}, "notes_on_the_results": {"notes": ["Within 1.5 eV of the Fermi level the density of states, per eV and atom and averaged over about 0.1 eV, is highest (0.97) at +0.90 eV. Within 1.5 eV of the Fermi level it is lowest (0.33) at −0.75 eV."]}, "run_times": {"this_property": ["Our DFT code, r²SCAN single point with density of states (6 atoms, 10×10×10 k-mesh, 18×18×18 k-mesh for the density of states): 25 s on 16 vCPUs (AMD EPYC)."]}}